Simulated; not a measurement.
{"formula": "Cu3NiSe4", "space_group": "I-42m", "property": "altermagnetism and spin splitting", "method": {"name": "r²SCAN", "program": "dft", "known_error": "Its classing of a given order agreed with a second analysis for all 137 antiferromagnets in our tests, so it is as sure as the calculated order and structure."}, "notes": ["The remaining notes are on the crystal's structure and ground state.", "A non-collinear magnetic order, of which none was calculated, may be lower.", "Without a U, r²SCAN can turn an insulating sulfide or selenide with moments into a metal, as r²SCAN did GaV₄S₈ in our tests, though most such metals had no gap in HSE06 either.", "r²SCAN can give a metal moments that are too large, or that the real one lacks, and can choose the wrong order."], "caution": "The crystal's structure or ground state is in some doubt; see the notes after the results.", "structure": {"cell": {"a": 5.421, "c": 10.849}, "sites": [["Cu", "2a", 0, 0, 0], ["Cu", "4d", 0, 0.5, 0.25], ["Ni", "2b", 0, 0, 0.5], ["Se", "8i", 0.2443, 0.2443, 0.3775]], "relaxed_in": "r²SCAN", "starting_structure": "a calculated one from the Open Quantum Materials Database"}, "values": {"is_altermagnet": false, "largest_spin_moment_within_a_sphere_μB": 0.91}, "ground_state": {"method": "r²SCAN", "program": "dft", "energy_above_hull_meV_per_atom": 47, "magnetic_order": "antiferromagnetic", "kind_of_order_is_decided_in_this_method": false}, "notes_on_the_results": {"notes": ["In the calculated order, spins are opposed in all of the Ni–Ni pairs at 5.42 Å and in half at 6.64 Å. The real crystal's pattern can be another.", "It isn't an altermagnet, since a translation takes one spin's atoms to the other's, which makes the two spins' bands the same at every k-point. None of the orders that were searched is one.", "The remaining notes are on the crystal's structure and ground state.", "The magnetic order is undecided, since the lowest states are too close to rank with confidence.", "In its magnetic order, a distortion strains the crystal by up to 0.4% and shifts atoms by up to 0.03 Å, which is averaged out in the structure that is given."]}}